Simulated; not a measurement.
{"formula": "SiO2", "space_group": "P6_3/mmc", "property": "elastic stiffness", "method": {"name": "r²SCAN, from the stresses under strains of about 1% with the atoms relaxed, at 0 K", "program": "dft", "known_error": "In our tests of r²SCAN on semiconductors and insulators without moments, the bulk modulus was typically 6% from the measured one (167 crystals), and the shear modulus 4%, mostly too high (57)."}, "notes": ["The constants are the independent ones, in Voigt's notation, with x along a and y in the plane of a and b.", "The first three moduli are a polycrystal's, as Hill's means of Reuss's and Voigt's bounds, and they give the sound speeds and the Debye temperature. The hydrostatic bulk modulus is a single crystal's, in the limit of zero pressure. The minimum conductivity is Cahill's estimate of what vibrations alone would carry in the same solid fully disordered, at high temperature, and isn't the crystal's.", "An elastically stable crystal can still have unstable vibrations.", "The remaining notes are on the crystal's structure and ground state.", "The gap in r²SCAN is typically 20 to 30% too narrow, by our tests."], "caution": "The crystal's structure or ground state is in some doubt; see the notes after the results.", "values": {"bulk_modulus_GPa": 158, "shear_modulus_GPa": 57.5, "young_modulus_GPa": 154, "poisson_ratio": 0.34, "elastically_stable": true, "elastic_constants_GPa": {"C11": 242, "C12": 132, "C13": 99.8, "C33": 272, "C44": 49.1}, "density_g_per_cm3": 1.97, "hydrostatic_bulk_modulus_GPa": 158, "bulk_modulus_bounds_GPa": [158, 158], "shear_modulus_bounds_GPa": [56.3, 58.8], "universal_anisotropy_index": 0.23, "bulk_over_shear_modulus": 2.74, "young_moduli_along_x_y_z_GPa": [160, 160, 218], "linear_compressibilities_along_x_y_z_per_TPa": [2.11, 2.11, 2.13], "longitudinal_sound_speed_km_per_s": 10.9, "transverse_sound_speed_km_per_s": 5.41, "mean_sound_speed_km_per_s": 6.07, "debye_temperature_K": 704, "minimum_lattice_thermal_conductivity_W_per_m_K": 1.8}, "measured": ["Measured on SiO2 (P3221): Debye temperature 563 K (from elastic constants, acoustic-resonance spectroscopy).", "Measured on SiO2 (alpha-quartz, P3121): Debye temperature 572 K (single crystal, 298 K, from elastic constants).", "Measured on SiO2 (α, P3121): Debye temperature 572 K (calorimetric, from low-temperature specific heat).", "Measured on SiO2 (amorphous): Poisson's ratio 0.17.", "Measured on SiO2 (amorphous): Poisson's ratio 0.17 (glass).", "Measured on SiO2 (amorphous): Young's modulus 70 GPa (bulk).", "Measured on SiO2 (amorphous, fused quartz): Young's modulus 70 GPa.", "Measured on SiO2 (rutile type, P42/mnm): bulk modulus 313 GPa (single crystal, single-crystal XRD compression).", "Measured on SiO2 (amorphous): bulk modulus 38 GPa (293 K).", "Measured on SiO2 (amorphous): bulk modulus 36.5 GPa (isothermal).", "Measured: density 2.2 g/cm³ (high tridymite, given as specific gravity).", "Measured: density 2.2 g/cm³ (high tridymite, high-temperature form).", "Measured on SiO2 (amorphous): longitudinal speed of sound 5970 m/s (293 K).", "Measured on SiO2 (quartz, P3121): longitudinal speed of sound 6.06 km/s (average for zero-porosity isotropic aggregate).", "Measured on SiO2 (C2/c): mean speed of sound 5.042 km/s (measured elastic constants).", "Measured on SiO2 (amorphous, fused quartz): shear modulus 31 GPa (293 K).", "Measured on SiO2 (amorphous, vitreous): shear modulus 31 GPa (298 K).", "Measured on SiO2 (amorphous): shear modulus 31.4 GPa (296 K).", "Measured on SiO2 (amorphous): transverse speed of sound 3.76 km/s.", "Measured on SiO2 (amorphous, fused silica): transverse speed of sound 3800 m/s, or 3.8 km/s (298 K, approximate typical value)."], "structure": {"cell": {"a": 5.234, "c": 8.541}, "sites": [["Si", "4f", "1/3", "2/3", 0.0624], ["O", "2c", "1/3", "2/3", 0.25], ["O", "6g", 0.5, 0, 0]], "relaxed_in": "r²SCAN", "starting_structure": "a calculated one from the Materials Project"}, "ground_state": {"method": "r²SCAN", "program": "dft", "energy_above_hull_meV_per_atom": 24, "magnetic_order": "none"}, "notes_on_the_results": {"notes": ["The remaining notes are on the crystal's structure and ground state.", "The crystal lies 24 meV per atom above another structure of this formula, a measured one (COD 9005017) in space group P3_221."]}, "run_times": {"this_property": ["r²SCAN relaxation in a fixed cell for the elastic constants, 2 runs (12 atoms, 144 k-points, 3 steps): 9 to 17 s each on 4 vCPUs (AMD EPYC).", "r²SCAN relaxation in a fixed cell for the elastic constants, 2 runs (12 atoms, 144 k-points, 4 steps): 11 to 14 s each on 16 vCPUs (AMD EPYC).", "Together these used 8.4 vCPU-minutes."]}}